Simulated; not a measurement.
{"formula": "Ba3Ca3Mo2N8", "space_group": "P2_12_12_1", "property": "refractive index and optical absorption", "method": {"name": "r²SCAN by independent particles, moved to HSE06's gap, without excitons, local fields, phonons or spin–orbit coupling", "program": "dft", "known_error": "In our tests on 54 crystals with direct gaps over 1.2 eV, it missed the refractive index measured below the gap by 3% on average, while Abbe numbers were about a quarter too high, and absorption near the edge was often only half the measured."}, "notes": ["The onsets share the error of HSE06's gap. In our tests on 150 semiconductors to which it gave 1 to 4 eV, HSE06 missed the measured gap by 0.3 eV on average, and was up to about 1 eV too narrow in ionic ones.", "The remaining notes are on the crystal's structure and ground state.", "The gap in r²SCAN is typically 20 to 30% too narrow, by our tests."], "values": {"refractive_index_at_long_wavelengths": 2.36, "electronic_permittivity": 5.56, "refractive_index_at_589_nm": 2.49, "refractive_index_at_589_nm_by_polarisation": {"along a": 2.49, "along b": 2.47, "along c": 2.5}, "birefringence_at_long_wavelengths": 0.016, "birefringence_at_589_nm": 0.021, "abbe_number": 13, "onset_of_direct_absorption_at_1_per_μm_eV": 3.36, "onset_above_band_gap_eV": 0.06, "onset_of_direct_absorption_at_10_per_μm_eV": 3.58, "direct_absorption_at_589_nm_per_μm": 0, "efficiency_of_an_ideal_solar_cell_0.5_μm_thick_by_direct_absorption_percent": 2.0}, "structure": {"cell": {"a": 9.628, "b": 10.256, "c": 11.806}, "sites": [["Ba", "4a", 0.0648, 0.0081, 0.3661], ["Ba", "4a", 0.0709, 0.5168, 0.6285], ["Ba", "4a", 0.1154, 0.7207, 0.8959], ["Ca", "4a", 0.1417, 0.2068, 0.116], ["Ca", "4a", 0.2227, 0.1322, 0.6505], ["Ca", "4a", 0.211, 0.6282, 0.3566], ["Mo", "4a", 0.0486, 0.3453, 0.3601], ["Mo", "4a", 0.0377, 0.8472, 0.6276], ["N", "4a", 0.0546, 0.9834, 0.0809], ["N", "4a", 0.0754, 0.468, 0.9425], ["N", "4a", 0.0792, 0.242, 0.7858], ["N", "4a", 0.0706, 0.739, 0.2226], ["N", "4a", 0.1301, 0.2474, 0.4764], ["N", "4a", 0.1332, 0.7487, 0.5204], ["N", "4a", 0.1837, 0.4058, 0.2605], ["N", "4a", 0.1724, 0.9195, 0.7239]], "relaxed_in": "r²SCAN", "starting_structure": "a calculated one from the Materials Project"}, "ground_state": {"method": "r²SCAN", "program": "dft", "energy_above_hull_meV_per_atom": 15, "magnetic_order": "none"}, "notes_on_the_results": {"notes": ["Every transition is moved up by 0.66 eV, which makes the least direct gap 3.30 eV, as in HSE06. That is also its band gap.", "The transition across r²SCAN's least direct gap, at Γ, is forbidden or nearly so: its Kane energy 2|p|²/m is under 0.01 eV. The first transition at that point whose mean Kane energy is 1 eV or more lies 0.44 eV higher.", "The polarisations' onsets lie close together: their spread, from where one reaches 1 per μm to where all do, is 0.04 eV.", "Up to 10 eV, the mean ε₂, smoothed by 0.1 eV, has a peak of 6.8 at 6.6 eV."]}, "run_times": {"this_property": ["HSE06 single point with band energies (64 atoms, 4 k-points, bands at 4 k-points): 59 s on 32 vCPUs (Intel Xeon).", "r²SCAN single point with independent-particle optics (64 atoms, 3×3×3 k-mesh, 644 bands, k·p interpolation between the k-points): 5.6 min on 16 vCPUs (Intel Xeon).", "r²SCAN single point with independent-particle optics (64 atoms, 3×3×3 k-mesh, 1 k-point for the optics, 270 empty bands): 3.1 min on 16 vCPUs (Intel Xeon).", "Together these used 2.8 vCPU-hours."]}}